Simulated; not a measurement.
{"formula": "Ca2Cu2Sn3", "space_group": "C2/m", "property": "relaxed structure and formation energy", "method": {"name": "r²SCAN", "program": "dft", "known_error": "On alloys and other crystals with few anions or none in our tests, it missed measured formation enthalpies by 0.05 eV per atom and volumes by 1.5% on average. Its competing phases and elements may have used any of our builds. Put on one zero, their energies agreed within 0.13 meV per atom in nine of ten, but about one magnetic run in fifty ended in another state."}, "notes": ["A learned potential took the relaxation's first steps, and DFT finished it. No distortion of lower symmetry was looked for, except any that an order of spins or orbitals brings, so the crystal may be unstable against one.", "The values with spin–orbit coupling rest on a further run, with no atom moved. All the others leave it out.", "The hull is built from a list of measured and predicted phases of these elements, in the same method. Most of those were relaxed by a learned potential and then loosely by DFT, which in a few left the potential's cell as it was.", "In our tests the cohesive energies of 22 transition metals missed by 0.4 eV per atom on average, and a compound carries its elements' errors in proportion.", "The states at the Fermi level are averaged over about 0.1 eV.", "A label such as Sn1 counts that element's sites, in the structure's order.", "The formation energy is relative to fcc Ca, fcc Cu and grey Sn.", "r²SCAN puts grey tin, the reference for Sn, about 0.1 eV per atom too far below white tin, the metal (against the real difference in Mehl et al., arXiv:2010.07168). So a metal's formation energy can be about 0.1 eV too high for each Sn atom, as our fit to measured intermetallics also finds, with a wide scatter. That changes its energy above the hull only where elemental Sn is a competing phase."], "structure": {"cell": {"a": 10.875, "b": 4.239, "c": 7.583, "beta": 113.97}, "sites": [["Ca", "4i", 0.3517, 0, 0.2061], ["Cu", "4i", 0.3558, 0, 0.7587], ["Sn", "2a", 0, 0, 0], ["Sn", "4i", 0.1237, 0, 0.4528]], "relaxed_in": "r²SCAN", "before_relaxation": {"source": "a calculated one from the Alexandria database", "space_group": "C2/m", "cell": {"a": 10.957, "b": 4.259, "c": 7.695, "beta": 114.07}, "sites": [["Ca", "4i", 0.3522, 0, 0.2056], ["Cu", "4i", 0.3542, 0, 0.7638], ["Sn", "2a", 0, 0, 0], ["Sn", "4i", 0.1236, 0, 0.4513]]}}, "values": {"formation_energy_eV_per_atom": -0.333, "energy_above_hull_meV_per_atom": 125, "cohesive_energy_eV_per_atom": 3.44, "band_gap_eV": 0.0, "states_at_fermi_level_per_eV_per_atom": 0.48, "unenhanced_sommerfeld_coefficient_mJ_per_K2_per_mol_of_atoms": 1.12, "density_g_per_cm3": 5.86, "volume_Å3_per_atom": 22.82, "magnetic_order": "none", "formation_energy_with_spin_orbit_eV_per_atom": -0.332, "band_gap_with_spin_orbit_eV": 0.0, "states_at_fermi_level_with_spin_orbit_per_eV_per_atom": 0.48, "dimensions_of_bonding": 3, "is_polar": false, "nearest_neighbours_Å": {"Cu–Sn": 2.64, "Ca–Cu": 3.08}, "neighbours": {"Ca": "4 Cu (1 at 3.08, 2 at 3.19 and 1 at 3.41 Å), 8 Sn at 3.27 to 3.66 Å and 2 Ca at 3.68 Å", "Cu": "5 Sn (1 at 2.64, 2 at 2.72 and 2 at 2.82 Å) and 4 Ca (1 at 3.08, 2 at 3.19 and 1 at 3.41 Å)", "Sn1": "4 Cu at 2.82 Å, 2 Sn at 3.14 Å and 6 Ca (4 at 3.40 and 2 at 3.49 Å)", "Sn2": "3 Cu (1 at 2.64 and 2 at 2.72 Å), 4 Sn (1 at 3.05, 1 at 3.14 and 2 at 3.31 Å) and 5 Ca (2 at 3.27, 2 at 3.50 and 1 at 3.66 Å)"}, "shortest_distances_of_other_pairs_Å": {"Cu–Cu": 3.73}, "lowest_mixture_of_other_formulas": [{"formula": "CaCu2Sn2", "space_group": "C2/m", "share_of_atoms": 0.571, "formation_energy_eV_per_atom": -0.338, "structure_is_from": "the Materials Project"}, {"formula": "Ca6Cu2Sn7", "space_group": "C2/m", "share_of_atoms": 0.429, "formation_energy_eV_per_atom": -0.617, "structure_is_from": "the Materials Project"}], "energy_above_that_mixture_meV_per_atom": 125}, "notes_on_the_results": {"notes": ["Another structure of this formula, one from Alexandria in space group Cmcm, lies 83 meV per atom below the crystal. That structure has a formation energy of −0.416 eV per atom and 23.1 Å³ per atom, and is listed with 14 atoms in its primitive cell. On its own mesh of k-points, that structure's gap is zero in r²SCAN.", "No moments survive from a start with parallel spins."]}, "run_times": {"relaxation_and_ground_state": ["The learned potential PET-MAD, first guess at the structure, which DFT may not use (7 atoms): 10 s on 4 vCPUs (AMD EPYC).", "r²SCAN single point, 4 runs (7 atoms): from 16 s (240 k-points, light settings) to 29 s (240 k-points, spin-polarised, light settings) on 4 vCPUs (Intel Xeon), summing to 92 s.", "r²SCAN relaxation (7 atoms, 240 k-points, 5 steps): 11 s on 16 vCPUs (Intel Xeon).", "r²SCAN single point with band energies (7 atoms, 288 k-points, bands at 386 k-points): 16 s on 16 vCPUs (Intel Xeon).", "r²SCAN single point with density of states (7 atoms, 108 k-points, 864-point k-mesh for the density of states): 11 s on 16 vCPUs (Intel Xeon).", "r²SCAN+SOC single point with density of states (7 atoms, 108 k-points, 864-point k-mesh for the density of states): 68 s on 16 vCPUs (Intel Xeon).", "Together these used 35 vCPU-minutes."]}}